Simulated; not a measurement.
{"property": "binding of a point defect to a dislocation", "host": "GaAs", "host_structure": "zinc-blende", "dislocation": "perfect 60° dislocation", "burgers_vector": "1/2⟨110⟩, 4.01 Å long", "line": "⟨110⟩", "glide_plane": "{111}", "core": "As core", "form": "glide set, with a 5/7 ring and a single period (rings as seen along the line)", "defect": "interstitial Ni", "series": ["Interstitials at the perfect 60° dislocation (As core) in GaAs, by defect", "Interstitial Ni at the dislocations of GaAs, by dislocation"], "definition": "The defect's energy in the perfect crystal less that at its best place found at the core, each over the same cell without it, so that a positive value means attraction. The defect is defined by the atoms added and removed, and may take any shape. The main value has the Fermi level at the middle of each method's own gap, and on each side the charge that HSE06 makes stable there, among those found. The cores' own bands keep their filling.", "cell": "A periodic cell of 576 atoms, 16.0 Å long along the line, has two straight dislocations of opposite sign. Each lies 20 Å from the nearest other, and the cell was strained to cancel its mean stress, except along the line. They were begun undissociated, and the cell is too small for widely split partials. The two cores are chemically unlike, and can carry opposite charges, which shifts each one's electrostatic potential. One dislocation takes the defect.", "method": "Plane-wave PAW DFT in our DFT code, at 0 K, with no vibrations or spin–orbit coupling. Every run has a cutoff of 330 eV (the middle of its fade, and below the program's default for many elements), with our DFT code's larger frozen core for As, and Gaussian smearing of 0.01 eV. r²SCAN relaxed the structures, at its own lattice. The values in HSE06 and a dielectric-dependent r²SCAN hybrid (8.6% exact exchange, which is 1/ε∞ in r²SCAN) are single points on those. Each supercell's energy follows our DFT code's search for lower electronic states, magnetic ones included. The reference is a perfect supercell of 576 atoms with the same length along the line. Forces are under 0.02 eV/Å, at the k-point (¼, ¼, ¼). Charged cells have Kumagai and Oba's correction, with r²SCAN's static permittivity (a mean of 13.7), and the two cells are aligned by the potential at the atoms farthest from the cores. A charge counts only where our own test finds its carriers bound to the defect, and not spread through the cell or along a core. A carrier that only a hybrid's own relaxation would trap is missed.", "search": "At the core the learned potential PET-OMat made 96 relaxations, from unlike hollows and other places and from random leaps. At each charge of the main search another learned potential relaxed 76 starts. In 144 more in all, the interstitial had changed places with a near atom. DFT relaxed 21 structures: the lowest of those, and at other charges its own lowest and some with a bond opened, and some in or beside the form in which the clean core traps a pair of carriers. The perfect crystal was searched likewise, with 7 in DFT.", "known_errors": "This kind of calculation missed its small check against measurements. In Si, r²SCAN binds neutral O 44% and neutral B 90% more strongly than measured, and neutral Au 53% more weakly, though measurements average over sites. A weaker check of sites, mostly against images of nitride alloys, passed with 9 of 10: in eight cases in GaN, AlN and diamond (four from one experiment) r²SCAN puts the solute on the observed side of the core, as its size alone would, and in GaN it picks the dislocation that gathers more Al, but not the one that gathers more Mg. Binding energies in other hosts, and the charge levels, are unchecked. In 15 repeats, a cell with 1.8 times the atoms changed r²SCAN's binding by 0.025 eV (3%) on average, and by up to 0.08 eV (20%) for a charged dopant in GaAs. In 5, a longer line changed it by 0.016 eV (1%) on average. In 29 random cases, two searches from different seeds, one twice as wide and neither with exchanges of atoms, gave main values within 0.05 eV in 25. For a vacancy and an interstitial in SiC they differed by 0.6 and 0.7 eV (19 and 66%). In 6 cases the energy at some charge differed by over 0.1 eV, so the other charges and the levels are less sure. On 67 bindings in 14 semiconductors, r²SCAN in VASP differed by 0.024 eV (2%) on average, and at most by 0.18 eV (43%), for Cu in InP. That leaves out five in which VASP ended in another spin state, and those in which it gave no value. In 58 tests of r²SCAN, PBEsol and RPBE on small cells, these settings gave forces within 0.5% of those at 600 eV with the default cores.", "charge": {"at_the_core": 0, "in_the_perfect_crystal": 0}, "binding_energy_eV": {"r²SCAN": 1.22, "HSE06": 1.17, "dielectric-dependent r²SCAN hybrid": 1.23}, "agreement": "All find attraction. They span 0.06 eV, or 5% of their mean size.", "by_charge": {"+2": {"r²SCAN at the core": "2 As + 2 Ga at 2.27–2.36 Å, 0.0 μB, but not stable while the clean core is neutral, so the core itself may hold these carriers", "r²SCAN in the perfect crystal": "leaves holes in a band"}, "+1": {"r²SCAN at the core": "3 As + 1 Ga at 2.25–2.68 Å, 1.0 μB", "r²SCAN in the perfect crystal": "3 As + 3 Ga at 2.35–2.50 Å, 1.0 μB", "binding_eV": {"r²SCAN": 1.31, "HSE06": 1.25}}, "0": {"r²SCAN at the core": "3 As + 1 Ga at 2.20–2.55 Å, 0.0 μB", "r²SCAN in the perfect crystal": "3 As + 3 Ga at 2.39–2.43 Å, 0.0 μB", "binding_eV": {"r²SCAN": 1.22, "HSE06": 1.17}}, "−2": {"r²SCAN at the core": "leaves electrons in a band", "r²SCAN in the perfect crystal": "leaves electrons in a band"}}, "charge_levels": {"about": "Transitions between the charges that count, in eV above the perfect crystal's valence edge, so with no shallow, hydrogen-like ones. HSE06 has only the charges that r²SCAN makes stable, or nearly so, in or near its gap, at the core or in the crystal. The core's are given only within the window in which the clean core stays neutral, as judged by the clean array's bands and by opening or forming a bond to trap two carriers, with like trials of one. Here it's narrowed by a deeper trap, which separate runs found by relaxing a guest's charged form without the guest.", "r²SCAN": {"crystal's_gap": 0.96, "in_the_perfect_crystal": {"+1/0": 0.17}, "window": [0.16, 0.72], "at_the_core": {"+1/0": 0.26}, "binding_eV_with_the_Fermi_level_at_the_window's_ends": [1.31, 1.22]}, "HSE06": {"crystal's_gap": 1.36, "in_the_perfect_crystal": {"+1/0": 0.6}, "window": [0.39, 1.08], "at_the_core": {"+1/0": 0.68}, "binding_eV_with_the_Fermi_level_at_the_window's_ends": [1.25, 1.17]}}, "by_place": {"about": "r²SCAN's binding at each unlike place that it relaxed, with the charge 0 there and in the perfect crystal.", "columns": ["x from the core's middle (Å)", "y", "the clean site's volume (% over the crystal's)", "nearest atoms", "binding (eV)"], "rows": [[0.5, -0.2, 0.3, "3 As + 1 Ga at 2.20–2.55 Å", 1.22], [-0.5, 1.4, 3.5, "3 As + 2 Ga at 2.31–2.45 Å", 0.82], [2.7, 0.6, 1.2, "4 As + 1 Ga at 2.27–2.40 Å", 0.74], [4.7, -0.2, -0.6, "3 As + 3 Ga at 2.31–2.61 Å", 0.64]]}, "structures_in_r²SCAN": {"about": "Of the main states. Atoms are given in Å from the guest, with z along the line, and at the core y normal to {111}. The crystal's nearest neighbours are 2.45 Å apart. An interstitial's clean site is the six nearest atoms of the clean cell. A Löwdin charge depends on its basis, and suits only a comparison of the two places.", "clean_core": {"period_ang": 4.01, "in_8.02_ang_of_line": {"rings_of_3_4_5_or_7_atoms": {"5": 2, "7": 6}, "atoms_without_their_four_usual_neighbours": {"As bonded to 1 As and 2 Ga": 2, "As bonded to 1 As and 3 Ga": 2}}, "shortest_and_longest_bonds_ang": {"Ga–As": [2.38, 2.63], "As–As": [2.46, 2.46]}, "least_and_greatest_bond_angle_deg": [83, 137]}, "at_the_core": {"ang_from_the_core's_middle": 0.5, "side": "level with its middle", "clean_site's_Voronoi_volume_percent_over_the_crystal's": 0.3, "electron's_potential_energy_at_the_clean_site_over_the_far_atoms'_eV": 0.24, "nearest_atoms": "3 As + 1 Ga at 2.20–2.55 Å", "host_atoms_that_moved_over_0.3_bonds": 0, "Lowdin_charge_e": 0.5, "moment_added_to_the_cell_muB": 0.0, "atoms": ["Ni 0.00 0.00 0.00", "As 0.23 -0.04 2.19", "As -2.16 -0.13 0.51", "As 0.13 -0.16 -2.24", "Ga 2.18 0.86 1.02", "Ga 0.61 -2.43 1.98", "Ga 0.59 -2.53 -2.08", "As 3.40 0.04 -0.90", "Ga -3.08 0.92 -1.44", "Ga -2.62 -2.52 0.29", "As 1.69 -3.28 -0.07", "As 1.64 3.30 0.85", "Ga 2.16 0.86 -3.03", "Ga -2.85 0.90 2.59", "As -2.07 -0.15 -3.38", "As -1.60 -3.43 -1.74", "Ga 0.29 4.00 -1.20", "As -2.26 3.30 -1.36", "As -1.58 -3.38 2.26"]}, "in_the_perfect_crystal": {"nearest_atoms": "3 As + 3 Ga at 2.39–2.43 Å", "host_atoms_that_moved_over_0.3_bonds": 0, "Lowdin_charge_e": 0.48, "moment_added_to_the_cell_muB": 0.0, "relaxation_volume_from_the_cell's_pressure_ang3": 7.4, "atoms": ["Ni 0.00 0.00 0.00", "As -0.11 1.21 2.05", "As -0.11 1.21 -2.05", "As 1.07 -2.14 0.00", "Ga -1.34 2.02 0.00", "Ga -0.16 -1.31 -2.04", "Ga -0.16 -1.31 2.04", "As 3.33 1.18 0.00", "Ga 2.20 2.01 -2.02", "Ga 2.20 2.01 2.02", "Ga 3.37 -1.28 0.00", "Ga -3.60 -1.27 0.00", "As -3.64 1.18 0.00", "As -2.47 -2.11 -2.02", "As -2.47 -2.11 2.02"]}}, "run_times": ["r²SCAN relaxation of the host alone in the dipole's cell, with a search for lower electronic states, in our DFT code (576 atoms): 45 s on one H200.", "a search of a defect's sites and shapes, with the learned potential PET-OMat, 2 runs (576 atoms): 184 to 360 s each on 16 vCPUs (AMD EPYC, Intel Xeon).", "r²SCAN relaxation of the defect in the dipole's cell, with a search for lower electronic states, in our DFT code, 21 runs (577 atoms): 93 to 204 s each on one H100.", "relaxations with a learned potential, and not DFT, 13 runs (577 atoms): 6 to 16 s each on one shared H100.", "r²SCAN relaxation of the host after the guest has left, in the dipole's cell, with a search for lower electronic states, in our DFT code, 2 runs (576 atoms): 52 to 61 s each on one H100.", "HSE06 single point of the defect in the dipole's cell, with a search for lower electronic states, in our DFT code, 3 runs (577 atoms): 201 to 313 s each on one H100.", "HSE06 single point of the host alone in the dipole's cell, with a search for lower electronic states, in our DFT code (576 atoms): 92 s on one H200.", "r²SCAN relaxation of carriers that the clean core traps, in the dipole's cell, with a search for lower electronic states, in our DFT code (576 atoms): 54 s on one H200.", "r²SCAN relaxation of carriers that the clean core traps, in the dipole's cell, with a search for lower electronic states, in our DFT code, 7 runs (576 atoms): 51 to 119 s each on one H100.", "dielectric-dependent r²SCAN hybrid single point of the defect in the dipole's cell, with a search for lower electronic states, in our DFT code (577 atoms): 273 s on one H100.", "dielectric-dependent r²SCAN hybrid single point of the host alone in the dipole's cell, with a search for lower electronic states, in our DFT code (576 atoms): 111 s on one H200.", "r²SCAN relaxation of the host alone in the perfect supercell, with a search for lower electronic states, in our DFT code (576 atoms): 41 s on one H100.", "r²SCAN relaxation of the defect in the perfect supercell, with a search for lower electronic states, in our DFT code, 6 runs (577 atoms): 60 to 193 s each on one H200.", "r²SCAN relaxation of the defect in the perfect supercell, with a search for lower electronic states, in our DFT code (577 atoms): 120 s on one H100.", "HSE06 single point of the defect in the perfect supercell, with a search for lower electronic states, in our DFT code, 2 runs (577 atoms): 115 to 360 s each on one H200.", "HSE06 single point of the host alone in the perfect supercell, with a search for lower electronic states, in our DFT code (576 atoms): 87 s on one H200.", "dielectric-dependent r²SCAN hybrid single point of the defect in the perfect supercell, with a search for lower electronic states, in our DFT code (577 atoms): 143 s on one H200.", "dielectric-dependent r²SCAN hybrid single point of the host alone in the perfect supercell, with a search for lower electronic states, in our DFT code (576 atoms): 114 s on one H200."]}